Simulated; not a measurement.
{"formula": "Cu2Ga2Te3S", "space_group": "C2", "property": "point defect", "of": {"defect": "Si on Ga's site"}, "method": {"name": "DD-RSH-CAM supercell at one k-point, with the atoms held where r²SCAN+rVV10 left them after a search in PBEsol, and corrected for its size", "program": "VASP 6.6.1, with our DFT code for the band gap and the permittivities, our DFT code for the step to the valence-band top, and pydefect 0.10.1 for the correction", "known_error": "Seventeen donors' levels were 0.19 eV from measured ones on average, but the six deeper than 0.1 eV were 0.4 off and the worst 1.7. Any check of this hybrid's levels against measurement, here or in the notes, used r²SCAN's step from the supercell's highest filled level to the valence-band top. None was repeated with the hybrid's own step, which is used here. That step is calculated in our DFT code, and is taken to be the same in VASP."}, "notes": ["Charges from +1 to −1 were calculated, in a supercell of 48 atoms whose images lie 10.9 Å apart. There, at one mean-value k-point, away from Γ, VASP relaxed eleven defect structures with PBEsol, and then, with r²SCAN+rVV10, the best at each charge that the defect held. A relaxation stops, often at its first step in the second functional, once it is predicted to gain under 4 meV more in the first or 8 meV in the second, and that gain is counted. One that runs out of steps may have up to 50 meV left. The size correction (after Kumagai and Oba) uses a static permittivity of 12.4 to 13.4 by axis.", "Only the nearest neighbours are listed, so longer bonds may be left out.", "The remaining notes are on the crystal's structure and ground state.", "r²SCAN+rVV10 puts Cu's and Ag's filled d levels too high, so such a compound's gap is typically 0.6 to 1.1 eV too narrow, and can close."], "caution": "Some of these results are doubtful; see the notes after them.", "structure": {"cell": {"a": 12.885, "b": 5.837, "c": 5.816, "beta": 116.17}, "sites": [["Cu", "4c", 0.113, 0, 0.8357], ["Ga", "4c", 0.1194, 0.4545, 0.3866], ["Te", "2a", 0, 0.7312, 0], ["Te", "4c", 0.2495, 0.7221, 0.7656], ["S", "2b", 0, 0.2252, 0.5]], "relaxed_in": "r²SCAN+rVV10", "starting_structure": "a calculated one, made by putting other elements into a structure from the Materials Project or the Crystallography Open Database and relaxing it with the learned potential PET-OMat"}, "values": {"host_band_gap_eV": 1.81, "stable_charges": [1, 0, -1], "transition_levels": [{"charges": "+1/0", "above_valence_band_eV": 1.55, "below_conduction_band_eV": 0.26}, {"charges": "0/-1", "above_valence_band_eV": 1.55, "below_conduction_band_eV": 0.26}]}, "ground_state": {"method": "r²SCAN+rVV10", "program": "our DFT code", "energy_above_hull_meV_per_atom": 29, "magnetic_order": "none"}, "notes_on_the_results": {"notes": ["VASP then ran DD-RSH-CAM on three of the defect's structures and on the perfect cell, with the atoms held. Those are the states that were stable in r²SCAN or might become so, and the hybrid hasn't tested any other charge. The valence-band top is the perfect cell's highest level, moved by DD-RSH-CAM's own step from its k-point to the true top, and the gap of 1.8 eV is DD-RSH-CAM's by our DFT code. These values leave out spin–orbit coupling, which narrows the ground state's gap by 0.09 eV. The step from the perfect cell's highest filled level to the valence-band top is 0.10 eV, by two DD-RSH-CAM runs in our DFT code on r²SCAN+rVV10's structures: the perfect supercell at its one k-point, and the crystal's own cell on a k-mesh. Having only one k-point shifts that level, usually downwards through the exact exchange, and counting the step from it cancels that error. DD-RSH-CAM's share of exact exchange falls from 100% at short range to 9% at long range, which is the inverse of the crystal's electronic permittivity, and is half way between at 0.4 Å. In our tests DD-RSH-CAM gives Cu₂O its measured gap, but makes those of CuCl, CuBr and CuI 0.5 to 0.8 eV too wide.", "As the Fermi level rises through the gap, the defect's charge goes from +1 to 0, then −1. (+1/0) lies 1.55 eV above the valence-band top and 0.26 eV below the conduction-band bottom. (0/−1) lies 1.55 eV above the valence-band top and 0.26 eV below the conduction-band bottom.", "Counting from the valence-band top, the study from r²SCAN+rVV10's energies, in HSE06's gap of 1.5 eV, has (+1/0) at 1.26 eV; (0/−1) at 1.29 eV. That puts (+1/0) 0.22 eV and (0/−1) 0.19 eV below HSE06's conduction-band bottom.", "At a charge of +1, it has 1 S at 2.20 Å and 3 Te at 2.56 Å, where Ga had 1 S at 2.34 Å and 3 Te at 2.61 to 2.64 Å. At a charge of 0, with one unpaired electron and 70% of the atoms' spin on one Si, one S and two Te, it has 1 S at 2.36 Å and 3 Te at 2.63 to 2.66 Å, where Ga had 1 S at 2.34 Å and 3 Te at 2.61 to 2.64 Å. At a charge of −1, it has 1 S at 2.43 Å and 3 Te at 2.74 to 2.84 Å, where Ga had 1 S at 2.34 Å and 3 Te at 2.61 to 2.64 Å, and lies 0.5 Å off the site.", "The charge 0 is stable by only 0.01 eV, which is within this method's error, so it may not be stable at all."]}, "run_times": {"this_property": ["Our DFT code, r²SCAN DFPT permittivity and Born charges with their ground state (8 atoms, 135 k-points, 320-point k-mesh for the density and further k-points of its own for the field's response): 3.1 min on 16 vCPUs (AMD EPYC).", "Our DFT code, RPA@r²SCAN dielectric matrix at one q-point with its ground state (8 atoms, 4 k-points, 819 empty bands, 150 eV screening cutoff): 19 s on 16 vCPUs (AMD EPYC).", "Our DFT code, DD-RSH-CAM single point (8 atoms, 75 k-points): 1.9 min on 16 vCPUs (Intel Xeon).", "Our DFT code, DD-RSH-CAM's screened stand-in single point with band energies (8 atoms, 75 k-points, bands at 2 k-points): 2.4 min on 16 vCPUs (AMD EPYC).", "Our DFT code, r²SCAN single point, 2 runs (8 atoms): 10 s (48 k-points) and 20 s (200 k-points) on 4 vCPUs (AMD EPYC).", "Our DFT code, r²SCAN single point with band energies, 2 runs (8 atoms): 8 s (5×5×5 k-mesh, bands at 4 k-points) and 17 s (135 k-points, bands at 179 k-points) on 16 vCPUs.", "Our DFT code, r²SCAN single point with band energies (8 atoms, 135 k-points, bands at 5 k-points): 18 s on 4 vCPUs (AMD EPYC).", "Our DFT code, HSE06 single point with band energies (8 atoms, 75 k-points, bands at 2 k-points): 91 s on 16 vCPUs (AMD EPYC).", "Our DFT code, r²SCAN DFPT Γ-point phonons, permittivity and Born charges with their ground state (8 atoms, 135 k-points, 320-point k-mesh for the density and further k-points of its own for the field's response): 5.6 min on 4 vCPUs (AMD EPYC 9R45).", "pydefect, finite-size charge corrections, 13 runs: 2 s each on 4 vCPUs, summing to 26 s.", "Our DFT code, DD-RSH-CAM single point of the perfect supercell for the step to the valence-band top (48 atoms, 1 k-point): 29 s on 16 vCPUs (Intel Xeon).", "Our DFT code, DD-RSH-CAM single point with band edges for the step to the valence-band top (8 atoms, 125 k-points): 44 s on 16 vCPUs (Intel Xeon).", "Its runs, timed or not, include those on the perfect crystal, and the semilocal search for the defect's structures."]}}